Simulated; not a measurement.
{"formula": "HfSnO4", "space_group": "Cmmm", "property": "point defect", "of": {"defect": "Mn on Hf's site"}, "method": {"name": "HSE06 supercell at one k-point, with the atoms held where r²SCAN left them after a search in PBEsol, and corrected for its size", "program": "VASP 6.6.1, with our DFT code for the band gap and the permittivities, and pydefect 0.10.1 for the correction", "known_error": "Twelve levels of V to Ni in five semiconductors, none an oxide or halide, lay 0.2 eV too near the valence band on average and up to 0.75."}, "notes": ["Charges from +3 to −3 were calculated, in a supercell of 72 atoms whose images lie 9.6 Å apart. There, at one mean-value k-point, away from Γ, VASP relaxed 38 defect structures with PBEsol, and then, with r²SCAN, the best at each charge that the defect held. A relaxation stops, often at its first step in the second functional, once it is predicted to gain under 4 meV more in the first or 8 meV in the second, and that gain is counted. One that runs out of steps may have up to 50 meV left. The size correction (after Kumagai and Oba) uses a static permittivity of 14.2 to 17.7 by axis.", "VASP then ran HSE06 on six of the defect's structures and on the perfect cell, with the atoms held. Those are the states that were stable in r²SCAN or might become so, with any other spin that lay lowest in PBEsol but that neither of the two could hold, and the hybrid hasn't tested any other charge. The valence-band top is the perfect cell's highest level, moved by r²SCAN's step from its k-point to the true top, and the gap of 4.1 eV is HSE06's by our DFT code. These values leave out spin–orbit coupling, which hardly changes the ground state's gap.", "Where Mn has a partly filled d or f shell, its levels are less sure, since its structures and spins come from semilocal functionals, and a hybrid too can misplace such a shell.", "Only the nearest neighbours are listed, so longer bonds may be left out.", "The remaining notes are on the crystal's structure and ground state.", "The gap in r²SCAN is typically 20 to 30% too narrow, by our tests."], "caution": "Some of these results are doubtful; see the notes after them.", "structure": {"cell": {"a": 6.779, "b": 6.831, "c": 3.201}, "sites": [["Hf", "2a", 0, 0, 0], ["Sn", "2c", 0.5, 0, 0.5], ["O", "4h", 0.1957, 0, 0.5], ["O", "4i", 0, 0.3062, 0]], "relaxed_in": "r²SCAN", "starting_structure": "a calculated one, made by putting other elements into a structure from the Materials Project or the Crystallography Open Database and relaxing it with the learned potential PET-OMat"}, "values": {"host_band_gap_eV": 4.12, "stable_charges": [0, -1, -2], "transition_levels": [{"charges": "0/-1", "above_valence_band_eV": 2.01, "below_conduction_band_eV": 2.1}, {"charges": "-1/-2", "above_valence_band_eV": 2.98, "below_conduction_band_eV": 1.14}]}, "ground_state": {"method": "r²SCAN", "program": "our DFT code", "energy_above_hull_meV_per_atom": 26, "magnetic_order": "none"}, "notes_on_the_results": {"notes": ["As the Fermi level rises through the gap, the defect's charge goes from 0 to −1, then −2. (0/−1) lies 2.01 eV above the valence-band top and 2.10 eV below the conduction-band bottom. (−1/−2) lies 2.98 eV above the valence-band top and 1.14 eV below the conduction-band bottom. No positive state was found to be stable in the gap (though +1 misses by under 0.01 eV).", "Counting from the valence-band top, the study from r²SCAN's energies, in the same gap, has (0/−1) at 2.65 eV; (−1/−2) at 3.33 eV.", "At a charge of 0, with three unpaired electrons and 94% of the atoms' spin on one Mn, it has 6 O at 1.94 to 1.97 Å, where Hf had 6 O at 2.08 Å. At a charge of −1, with four unpaired electrons and 95% of the atoms' spin on one Mn, it has 6 O at 2.00 to 2.12 Å, where Hf had 6 O at 2.08 Å. At a charge of −2, with five unpaired electrons and 95% of the atoms' spin on one Mn, it has 6 O at 2.12 to 2.18 Å, where Hf had 6 O at 2.08 Å.", "HSE06 often makes so wide a gap too narrow, by a few tenths of an eV or, in the widest, by over 2 eV, so levels may lie further from one edge or both than is given, and one just inside the true gap may be missed."]}, "run_times": {"this_property": ["Our DFT code, r²SCAN single point (6 atoms, 128 k-points): 15 s on 4 vCPUs (AMD EPYC 7R43).", "Our DFT code, HSE06 single point (6 atoms, 64 k-points): 5 s on 16 vCPUs (AMD EPYC).", "Our DFT code, r²SCAN single point with band energies (6 atoms, 250 k-points, bands at 4 k-points): 7 s on 4 vCPUs (Intel Xeon Platinum 8488C).", "Our DFT code, r²SCAN DFPT Γ-point phonons, permittivity and Born charges with their ground state (6 atoms, 128 k-points, further k-points of its own for the field's response): 26 s on 4 vCPUs (Intel Xeon 6975P-C).", "pydefect, finite-size charge corrections, 49 runs: 2 to 3 s each on 4 vCPUs, summing to 2.1 min.", "Its runs, timed or not, include those on the perfect crystal, and the semilocal search for the defect's structures."]}}